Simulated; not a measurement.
{"formula": "Mg2Pd9Sb", "space_group": "P4/mmm", "property": "plasma frequency and Fermi velocity", "method": {"name": "r²SCAN", "program": "The DFT code and BoltzTraP2 26.3.1", "known_error": "In our tests on 28 metals, its plasma frequencies missed the measured ones by 13% in the median and were mostly too high, most of all in the magnets Fe and FeSn, at 1.7 and 2.6 times the measured."}, "notes": ["BoltzTraP2 interpolated the bands from 702 irreducible k-points. The sums over the Fermi surface are at 300 K, without spin–orbit coupling. The plasma frequency is Drude's, unscreened. All electrons are taken to have one mean free path λ, which isn't calculated. Correlations that make electrons heavier are left out."], "values": {"plasma_frequency_eV": 3.98, "rms_fermi_velocity_1e5_m_per_s": 3.39, "resistivity_times_mean_free_path_1e-16_ohm_m2": 12.8, "lowest_plasma_frequency_eV": 3.94, "highest_plasma_frequency_eV": 4.05, "resistivity_times_mean_free_path_along_best_axis_1e-16_ohm_m2": 11.1, "resistivity_times_mean_free_path_along_worst_axis_1e-16_ohm_m2": 13.8}, "structure": {"cell": {"a": 3.973, "c": 11.811}, "sites": [["Mg", "2g", 0, 0, 0.3375], ["Pd", "1c", 0.5, 0.5, 0], ["Pd", "2e", 0, 0.5, 0.5], ["Pd", "2h", 0.5, 0.5, 0.3346], ["Pd", "4i", 0, 0.5, 0.1695], ["Sb", "1a", 0, 0, 0]], "relaxed_in": "r²SCAN", "starting_structure": "a calculated one from the Alexandria database"}, "ground_state": {"method": "r²SCAN", "program": "dft", "energy_above_hull_meV_per_atom": 15, "magnetic_order": "none"}, "notes_on_the_results": {"notes": ["The plasma frequency is 3.94 eV in the ab plane and 4.05 along c, with a root mean square of 3.98. On their own k-mesh, these sums have 0.82 states per eV and atom at the Fermi level.", "The resistivity times λ is 13.8 × 10⁻¹⁶ Ω m² in the ab plane and 11.1 along c, with a harmonic mean of 12.8."]}, "run_times": {"this_property": ["r²SCAN single point with band energies (12 atoms, 256 k-points, bands at 56 k-points): 27 s on 4 vCPUs (AMD EPYC).", "r²SCAN single point with band energies, 6 runs (12 atoms, 256 k-points): from 14 s (bands at 126 k-points) to 28 s (bands at 320 k-points) on 16 vCPUs (AMD EPYC), summing to 2.1 min.", "BoltzTraP2, band interpolation and Boltzmann transport, 4 runs (12 atoms, 8 bands): from 6 s (56 irreducible k-points) to 8 s (702 irreducible k-points) on 4 vCPUs (AMD EPYC), summing to 27 s.", "Together these used 38 vCPU-minutes."]}}